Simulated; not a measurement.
{"formula": "KNiScCl6", "space_group": "P312", "property": "relaxed structure and formation energy", "method": {"name": "r²SCAN+U+rVV10 (U = 2.4 eV on Ni)", "program": "dft", "known_error": "On oxides and halides with a U in our tests, it missed measured formation enthalpies by 0.03 eV per atom and volumes by 2% on average. Its competing phases and elements may have used any of our builds. Put on one zero, their energies agreed within 0.13 meV per atom in nine of ten, but about one magnetic run in fifty ended in another state."}, "notes": ["A learned potential took the relaxation's first steps, and DFT finished it. No distortion of lower symmetry was looked for, except any that an order of spins or orbitals brings, so the crystal may be unstable against one.", "The hull is built from a list of measured and predicted phases of these elements, in the same method. Most of those were relaxed by a learned potential and then loosely by DFT, which in a few left the potential's cell as it was.", "The energies of the metals with a U, and of O₂, F₂ and Cl₂, each have a shift that is fitted to measured formation enthalpies.", "Our list of phases has no other structure of this formula, so none was compared.", "In our tests on five chlorides and bromides, the gap in r²SCAN with a U was up to 1.5 eV too narrow.", "r²SCAN+U+rVV10 can choose the wrong magnetic order, or give one to a crystal that really has none."], "caution": "Some of these results are doubtful; see the notes after them.", "values": {"formation_energy_eV_per_atom": -1.925, "energy_above_hull_meV_per_atom": 18, "band_gap_eV": 3.52, "gap_is_direct": false, "least_direct_gap_eV": 3.82, "density_g_per_cm3": 2.49, "volume_Å3_per_atom": 26.33, "magnetic_order": "ferromagnetic", "kind_of_order_is_decided_in_this_method": false, "net_moment_μB_per_formula_unit": 2.0, "dimensions_of_bonding": 3, "is_polar": false, "nearest_neighbours_Å": {"Ni–Cl": 2.42, "Sc–Cl": 2.49, "K–Cl": 3.07}, "neighbours": {"K": "6 Cl at 3.07 Å [KCl₆ octahedron, angles 82 to 99°]", "Ni": "6 Cl at 2.42 Å [NiCl₆ octahedron, angles 85 to 96°]", "Sc": "6 Cl at 2.49 Å [ScCl₆ octahedron, angles 82 to 96°]", "Cl": "1 Ni at 2.42 Å, 1 Sc at 2.49 Å (Ni–Cl–Sc 97°) and 1 K at 3.07 Å"}, "shortest_distances_of_other_pairs_Å": {"Ni–Sc": 3.66}, "lowest_mixture_of_other_formulas": [{"formula": "K3ScCl6", "space_group": "P2_1/c", "share_of_atoms": 0.37, "formation_energy_eV_per_atom": -2.371, "structure_is_from": "the Materials Project"}, {"formula": "NiCl2", "space_group": "R-3m", "share_of_atoms": 0.333, "formation_energy_eV_per_atom": -1.039, "structure_is_from": "the Materials Project"}, {"formula": "ScCl3", "space_group": "R-3", "share_of_atoms": 0.296, "formation_energy_eV_per_atom": -2.426, "structure_is_from": "the Materials Project"}], "energy_above_that_mixture_meV_per_atom": 18}, "structure": {"cell": {"a": 6.343, "c": 6.8}, "sites": [["K", "1a", 0, 0, 0], ["Ni", "1d", "1/3", "2/3", 0.5], ["Sc", "1f", "2/3", "1/3", 0.5], ["Cl", "6l", 0.0085, 0.3721, 0.7058]], "relaxed_in": "r²SCAN+U+rVV10 (U = 2.4 eV on Ni)", "before_relaxation": {"source": "a calculated one from the Alexandria database", "space_group": "P312", "cell": {"a": 6.404, "c": 7.054}, "sites": [["K", "1a", 0, 0, 0], ["Ni", "1d", "1/3", "2/3", 0.5], ["Sc", "1f", "2/3", "1/3", 0.5], ["Cl", "6l", 0.0096, 0.3757, 0.699]]}}, "notes_on_the_results": {"notes": ["Another state ties with parallel spins, which are shown by convention.", "The lowest orders that were compared lie within 1 meV per magnetic atom of each other, so in this method the crystal would order only below about 10 K, if at all, unless other pairs of spins couple more strongly.", "Through its 6 Cl, Ni shares edges with 3 Sc. Through its 6 Cl, Sc shares edges with 3 Ni. That count leaves out K.", "The formation energy is relative to bcc K, Ni's fitted energy, hcp Sc (ferromagnetic in r²SCAN+rVV10, unlike the real metal; the moments lower that metal by about 40 meV per Sc atom) and Cl₂'s fitted energy.", "The magnetic order is undecided, since the lowest states are too close to rank with confidence.", "Occupations of the d shells' natural orbitals, out of 1 for each spin, with U = 2.4 eV on Ni: Ni, majority 1.00 × 5 and minority 1.00 × 3, 0.17 × 2.", "The band gap runs from the top of the valence bands at a point near k = (0, 0, 0.28) in the majority spin to the bottom of the conduction bands at a point near k = (0.66, −0.33, 0.37) in the other. The least direct gap within one spin lies at M. Here k is in the reciprocal axes of the conventional cell."]}, "run_times": {"relaxation_and_ground_state": ["The learned potential PET-OMat, first guess at the structure, which DFT may not use (9 atoms): 8 s on 4 vCPUs (Intel Xeon).", "r²SCAN+U+rVV10 single point, 8 runs: from 9 s (9 atoms, 3×3×3 k-mesh, spin-polarised, light settings) to 54 s (9 atoms, 192 k-points, spin-polarised) on 4 vCPUs (Intel Xeon), summing to 2.4 min.", "r²SCAN+U+rVV10 single point, 3 runs (18 atoms, spin-polarised): from 8 s (24 k-points, light settings) to 13 s (96 k-points) on 16 vCPUs, summing to 30 s.", "r²SCAN+U+rVV10 relaxation (9 atoms, 4×4×4 k-mesh, spin-polarised, 6 steps): 13 s on 16 vCPUs (Intel Xeon).", "r²SCAN+U+rVV10 single point with band energies, 3 runs (9 atoms, 192 k-points, spin-polarised): from 10 s (bands at 12 k-points) to 25 s (bands at 48 k-points) on 16 vCPUs (Intel Xeon), summing to 52 s.", "Together these used 35 vCPU-minutes."]}}